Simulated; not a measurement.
{"series": "on several surfaces: Sn(tBu)(NMe₂)₃ binds at X–H and loses NMe₂ as HNMe₂", "what_changes": "the surface", "about": "These values are gathered from the members' own records, and the series may have further members that aren't given here. A pair of members is compared in the methods that have both. The methods disagree on it if two put it in opposite orders, each by more than any stated margin, and it's otherwise too close to tell if one is within that margin. Signs are counted likewise. A percentage is null where the mean size is within the margin. Agreement between methods doesn't show that they're right.", "quantities": [{"quantity": "the barrier from the lowest earlier minimum on the surface to the saddle, in eV", "methods_and_checks": ["Plane-wave PAW DFT on slabs in the DFT code, with no zero-point terms. A learned potential proposed the structures, r²SCAN+rVV10 converged them, and any other method is a single point on those. This sort of step missed our check against measurements. Against 4 measured apparent activation energies, of silanes with silica's OH and of water with Al–CH₃, with zero-point terms added, r²SCAN+rVV10 was off by 0.27 eV on average (31% of their mean size), and too low in 2. On the same structures the error was 0.26 eV (30%) in HSE06-D3(BJ), 0.28 eV (33%) in rev-vdW-DF2, 0.48 eV (56%) in RPBE. Of 5 differences over 0.3 eV between those cases, r²SCAN+rVV10 had the right sign in 3, and was off by 0.45 eV (55%) on average. One reference was measured in supercritical CO₂, and one is our slope through two measured rates. No barrier of a metal precursor, or on a nitride, was checked. As a rough test of energies, one molecule's ligand exchanges in r²SCAN+rVV10 released this share of a whole cycle's measured heat, which includes the film's condensation: 72% for Al₂O₃. RPBE has no dispersion term, so can put a state that dispersion binds, as it does a large adsorbed molecule, far too high. The methods' agreement is therefore also counted without it."], "members": [{"member": "hydroxylated bixbyite In₂O₃(111), with 3.4 bridging OH per nm²", "note": "Its own record lists a doubt. Its largest rise ends at a product far above its lowest.", "r²SCAN+rVV10": 0.07, "HSE06-D3(BJ)": 0.04, "rev-vdW-DF2": -0.01, "RPBE": -0.01}, {"member": "hydroxylated rutile SnO₂(110), with 4.7 terminal OH and 4.7 bridging OH per nm²", "note": "A path with no barrier was found."}, {"member": "hydroxylated wurtzite ZnO(0001), with 5.6 bridging OH per nm²", "r²SCAN+rVV10": 0.2, "HSE06-D3(BJ)": 0.17, "rev-vdW-DF2": 0.11, "RPBE": 0.0}, {"member": "hydroxylated β-Ga₂O₃(010), with 5.8 terminal OH and 5.8 bridging OH per nm²", "note": "Its own record lists a doubt.", "r²SCAN+rVV10": 0.12, "HSE06-D3(BJ)": 0.17, "rev-vdW-DF2": 0.06, "RPBE": 0.15, "ωB97M-V": 0.25}, {"member": "α-cristobalite SiO₂(101) with 4.9 single silanols per nm²", "note": "A path with no barrier was found."}], "agreement": {"margin": 0.03, "all methods but RPBE": {"on_each_member's_sign": {"agree": 2, "disagree": 0, "too_close_to_tell": 1}, "on_each_pair's_order": {"agree": 2, "disagree": 0, "too_close_to_tell": 1}}, "all methods": {"on_each_member's_sign": {"agree": 1, "disagree": 0, "too_close_to_tell": 2}, "on_each_pair's_order": {"agree": 1, "disagree": 1, "too_close_to_tell": 1}}, "HSE06-D3(BJ) against r²SCAN+rVV10": {"on_each_member's_sign": {"agree": 3, "disagree": 0}, "on_each_pair's_order": {"agree": 2, "disagree": 0, "too_close_to_tell": 1}, "mean_difference": -0.00333, "mean_absolute_difference_as_percent_of_the_mean_size": 28.2, "mean_absolute_difference_in_changes_between_members_as_percent_of_their_mean_size": 61.5}, "rev-vdW-DF2 against r²SCAN+rVV10": {"on_each_member's_sign": {"agree": 2, "disagree": 0, "too_close_to_tell": 1}, "on_each_pair's_order": {"agree": 3, "disagree": 0}, "mean_difference": -0.0767, "mean_absolute_difference_as_percent_of_the_mean_size": 59.0, "mean_absolute_difference_in_changes_between_members_as_percent_of_their_mean_size": 23.1}, "RPBE against r²SCAN+rVV10": {"on_each_member's_sign": {"agree": 1, "disagree": 0, "too_close_to_tell": 2}, "on_each_pair's_order": {"agree": 1, "disagree": 1, "too_close_to_tell": 1}, "mean_difference": -0.0833, "mean_absolute_difference_as_percent_of_the_mean_size": 79.5, "mean_absolute_difference_in_changes_between_members_as_percent_of_their_mean_size": 176.9}}}, {"quantity": "the largest rise on the whole way from the reactants to the products, any desorption included, in eV", "methods_and_checks": ["Plane-wave PAW DFT on slabs in the DFT code, with no zero-point terms. A learned potential proposed the structures, r²SCAN+rVV10 converged them, and any other method is a single point on those. This sort of step missed our check against measurements. Against 4 measured apparent activation energies, of silanes with silica's OH and of water with Al–CH₃, with zero-point terms added, r²SCAN+rVV10 was off by 0.27 eV on average (31% of their mean size), and too low in 2. On the same structures the error was 0.26 eV (30%) in HSE06-D3(BJ), 0.28 eV (33%) in rev-vdW-DF2, 0.48 eV (56%) in RPBE. Of 5 differences over 0.3 eV between those cases, r²SCAN+rVV10 had the right sign in 3, and was off by 0.45 eV (55%) on average. One reference was measured in supercritical CO₂, and one is our slope through two measured rates. No barrier of a metal precursor, or on a nitride, was checked. As a rough test of energies, one molecule's ligand exchanges in r²SCAN+rVV10 released this share of a whole cycle's measured heat, which includes the film's condensation: 72% for Al₂O₃. RPBE has no dispersion term, so can put a state that dispersion binds, as it does a large adsorbed molecule, far too high. The methods' agreement is therefore also counted without it."], "members": [{"member": "hydroxylated bixbyite In₂O₃(111), with 3.4 bridging OH per nm²", "note": "Its own record lists a doubt. Its largest rise ends at a product far above its lowest.", "r²SCAN+rVV10": 0.84, "HSE06-D3(BJ)": 0.69, "rev-vdW-DF2": 0.68, "RPBE": 1.34}, {"member": "hydroxylated rutile SnO₂(110), with 4.7 terminal OH and 4.7 bridging OH per nm²", "note": "A path with no barrier was found. The rise from the adsorbed complex is unknown."}, {"member": "hydroxylated wurtzite ZnO(0001), with 5.6 bridging OH per nm²", "r²SCAN+rVV10": 0.4, "HSE06-D3(BJ)": 0.44, "rev-vdW-DF2": 0.42, "RPBE": 0.87}, {"member": "hydroxylated β-Ga₂O₃(010), with 5.8 terminal OH and 5.8 bridging OH per nm²", "note": "Its own record lists a doubt.", "r²SCAN+rVV10": 0.12, "HSE06-D3(BJ)": 0.17, "rev-vdW-DF2": 0.06, "RPBE": 0.9, "ωB97M-V": 0.25}, {"member": "α-cristobalite SiO₂(101) with 4.9 single silanols per nm²", "note": "A path with no barrier was found. The rise from the adsorbed complex is unknown."}], "agreement": {"margin": 0.03, "all methods but RPBE": {"on_each_member's_sign": {"agree": 3, "disagree": 0}, "on_each_pair's_order": {"agree": 3, "disagree": 0}}, "all methods": {"on_each_member's_sign": {"agree": 3, "disagree": 0}, "on_each_pair's_order": {"agree": 2, "disagree": 0, "too_close_to_tell": 1}}, "HSE06-D3(BJ) against r²SCAN+rVV10": {"on_each_member's_sign": {"agree": 3, "disagree": 0}, "on_each_pair's_order": {"agree": 3, "disagree": 0}, "mean_difference": -0.02, "mean_absolute_difference_as_percent_of_the_mean_size": 17.6, "mean_absolute_difference_in_changes_between_members_as_percent_of_their_mean_size": 27.8}, "rev-vdW-DF2 against r²SCAN+rVV10": {"on_each_member's_sign": {"agree": 3, "disagree": 0}, "on_each_pair's_order": {"agree": 3, "disagree": 0}, "mean_difference": -0.0667, "mean_absolute_difference_as_percent_of_the_mean_size": 17.6, "mean_absolute_difference_in_changes_between_members_as_percent_of_their_mean_size": 25.0}, "RPBE against r²SCAN+rVV10": {"on_each_member's_sign": {"agree": 3, "disagree": 0}, "on_each_pair's_order": {"agree": 2, "disagree": 0, "too_close_to_tell": 1}, "mean_difference": 0.583, "mean_absolute_difference_as_percent_of_the_mean_size": 128.7, "mean_absolute_difference_in_changes_between_members_as_percent_of_their_mean_size": 43.1}}}, {"quantity": "the saddle's energy from the gas, in eV", "methods_and_checks": ["Plane-wave PAW DFT on slabs in the DFT code, with no zero-point terms. A learned potential proposed the structures, r²SCAN+rVV10 converged them, and any other method is a single point on those. This sort of step missed our check against measurements. Against 4 measured apparent activation energies, of silanes with silica's OH and of water with Al–CH₃, with zero-point terms added, r²SCAN+rVV10 was off by 0.27 eV on average (31% of their mean size), and too low in 2. On the same structures the error was 0.26 eV (30%) in HSE06-D3(BJ), 0.28 eV (33%) in rev-vdW-DF2, 0.48 eV (56%) in RPBE. Of 5 differences over 0.3 eV between those cases, r²SCAN+rVV10 had the right sign in 3, and was off by 0.45 eV (55%) on average. One reference was measured in supercritical CO₂, and one is our slope through two measured rates. No barrier of a metal precursor, or on a nitride, was checked. As a rough test of energies, one molecule's ligand exchanges in r²SCAN+rVV10 released this share of a whole cycle's measured heat, which includes the film's condensation: 72% for Al₂O₃. RPBE has no dispersion term, so can put a state that dispersion binds, as it does a large adsorbed molecule, far too high. The methods' agreement is therefore also counted without it."], "members": [{"member": "hydroxylated bixbyite In₂O₃(111), with 3.4 bridging OH per nm²", "note": "Its own record lists a doubt. Its largest rise ends at a product far above its lowest.", "r²SCAN+rVV10": -1.79, "HSE06-D3(BJ)": -1.72, "rev-vdW-DF2": -1.39, "RPBE": 0.97}, {"member": "hydroxylated rutile SnO₂(110), with 4.7 terminal OH and 4.7 bridging OH per nm²", "note": "A path with no barrier was found."}, {"member": "hydroxylated wurtzite ZnO(0001), with 5.6 bridging OH per nm²", "r²SCAN+rVV10": -1.83, "HSE06-D3(BJ)": -1.74, "rev-vdW-DF2": -1.42, "RPBE": 0.87}, {"member": "hydroxylated β-Ga₂O₃(010), with 5.8 terminal OH and 5.8 bridging OH per nm²", "note": "Its own record lists a doubt.", "r²SCAN+rVV10": -1.3, "HSE06-D3(BJ)": -1.23, "rev-vdW-DF2": -1.19, "RPBE": 0.54, "ωB97M-V": -1.12}, {"member": "α-cristobalite SiO₂(101) with 4.9 single silanols per nm²", "note": "A path with no barrier was found."}], "agreement": {"margin": 0.03, "all methods but RPBE": {"on_each_member's_sign": {"agree": 3, "disagree": 0}, "on_each_pair's_order": {"agree": 2, "disagree": 0, "too_close_to_tell": 1}}, "all methods": {"on_each_member's_sign": {"agree": 0, "disagree": 3}, "on_each_pair's_order": {"agree": 0, "disagree": 2, "too_close_to_tell": 1}}, "HSE06-D3(BJ) against r²SCAN+rVV10": {"on_each_member's_sign": {"agree": 3, "disagree": 0}, "on_each_pair's_order": {"agree": 2, "disagree": 0, "too_close_to_tell": 1}, "mean_difference": 0.0767, "mean_absolute_difference_as_percent_of_the_mean_size": 4.7, "mean_absolute_difference_in_changes_between_members_as_percent_of_their_mean_size": 3.8}, "rev-vdW-DF2 against r²SCAN+rVV10": {"on_each_member's_sign": {"agree": 3, "disagree": 0}, "on_each_pair's_order": {"agree": 2, "disagree": 0, "too_close_to_tell": 1}, "mean_difference": 0.307, "mean_absolute_difference_as_percent_of_the_mean_size": 18.7, "mean_absolute_difference_in_changes_between_members_as_percent_of_their_mean_size": 56.6}, "RPBE against r²SCAN+rVV10": {"on_each_member's_sign": {"agree": 0, "disagree": 3}, "on_each_pair's_order": {"agree": 1, "disagree": 2}, "mean_difference": 2.43, "mean_absolute_difference_as_percent_of_the_mean_size": 148.4, "mean_absolute_difference_in_changes_between_members_as_percent_of_their_mean_size": 173.6}}}, {"quantity": "the adsorption energy, in eV", "methods_and_checks": ["Plane-wave PAW DFT on slabs in the DFT code, with no zero-point terms. A learned potential proposed the structures, r²SCAN+rVV10 converged them, and any other method is a single point on those. This sort of step missed our check against measurements. Against 4 measured apparent activation energies, of silanes with silica's OH and of water with Al–CH₃, with zero-point terms added, r²SCAN+rVV10 was off by 0.27 eV on average (31% of their mean size), and too low in 2. On the same structures the error was 0.26 eV (30%) in HSE06-D3(BJ), 0.28 eV (33%) in rev-vdW-DF2, 0.48 eV (56%) in RPBE. Of 5 differences over 0.3 eV between those cases, r²SCAN+rVV10 had the right sign in 3, and was off by 0.45 eV (55%) on average. One reference was measured in supercritical CO₂, and one is our slope through two measured rates. No barrier of a metal precursor, or on a nitride, was checked. As a rough test of energies, one molecule's ligand exchanges in r²SCAN+rVV10 released this share of a whole cycle's measured heat, which includes the film's condensation: 72% for Al₂O₃. RPBE has no dispersion term, so can put a state that dispersion binds, as it does a large adsorbed molecule, far too high. The methods' agreement is therefore also counted without it."], "members": [{"member": "hydroxylated bixbyite In₂O₃(111), with 3.4 bridging OH per nm²", "note": "Its own record lists a doubt. In its adsorbed state a bond of the surface's own has already changed. Its largest rise ends at a product far above its lowest.", "r²SCAN+rVV10": -1.87, "HSE06-D3(BJ)": -1.76, "rev-vdW-DF2": -1.28, "RPBE": 1.34}, {"member": "hydroxylated rutile SnO₂(110), with 4.7 terminal OH and 4.7 bridging OH per nm²", "r²SCAN+rVV10": -1.08, "HSE06-D3(BJ)": -1.09, "rev-vdW-DF2": -0.97, "RPBE": 0.42}, {"member": "hydroxylated wurtzite ZnO(0001), with 5.6 bridging OH per nm²", "r²SCAN+rVV10": -2.03, "HSE06-D3(BJ)": -1.92, "rev-vdW-DF2": -1.53, "RPBE": 0.87}, {"member": "hydroxylated β-Ga₂O₃(010), with 5.8 terminal OH and 5.8 bridging OH per nm²", "note": "Its own record lists a doubt.", "r²SCAN+rVV10": -1.42, "HSE06-D3(BJ)": -1.4, "rev-vdW-DF2": -1.25, "RPBE": 0.39, "ωB97M-V": -1.37}, {"member": "α-cristobalite SiO₂(101) with 4.9 single silanols per nm²", "r²SCAN+rVV10": -1.42, "HSE06-D3(BJ)": -1.4, "rev-vdW-DF2": -1.31, "RPBE": -0.02, "ωB97M-V": -1.29}], "agreement": {"margin": 0.03, "all methods but RPBE": {"on_each_member's_sign": {"agree": 5, "disagree": 0}, "on_each_pair's_order": {"agree": 7, "disagree": 1, "too_close_to_tell": 2}}, "all methods": {"on_each_member's_sign": {"agree": 0, "disagree": 4, "too_close_to_tell": 1}, "on_each_pair's_order": {"agree": 2, "disagree": 7, "too_close_to_tell": 1}}, "HSE06-D3(BJ) against r²SCAN+rVV10": {"on_each_member's_sign": {"agree": 5, "disagree": 0}, "on_each_pair's_order": {"agree": 9, "disagree": 0, "too_close_to_tell": 1}, "mean_difference": 0.05, "mean_absolute_difference_as_percent_of_the_mean_size": 3.5, "mean_absolute_difference_in_changes_between_members_as_percent_of_their_mean_size": 14.0}, "rev-vdW-DF2 against r²SCAN+rVV10": {"on_each_member's_sign": {"agree": 5, "disagree": 0}, "on_each_pair's_order": {"agree": 7, "disagree": 0, "too_close_to_tell": 3}, "mean_difference": 0.296, "mean_absolute_difference_as_percent_of_the_mean_size": 18.9, "mean_absolute_difference_in_changes_between_members_as_percent_of_their_mean_size": 57.4}, "ωB97M-V against r²SCAN+rVV10": {"on_each_member's_sign": {"agree": 2, "disagree": 0}, "on_each_pair's_order": {"agree": 0, "disagree": 0, "too_close_to_tell": 1}, "mean_difference": 0.09, "mean_absolute_difference_as_percent_of_the_mean_size": 6.3, "mean_absolute_difference_in_changes_between_members_as_percent_of_their_mean_size": null}, "RPBE against r²SCAN+rVV10": {"on_each_member's_sign": {"agree": 0, "disagree": 4, "too_close_to_tell": 1}, "on_each_pair's_order": {"agree": 2, "disagree": 6, "too_close_to_tell": 2}, "mean_difference": 2.16, "mean_absolute_difference_as_percent_of_the_mean_size": 138.4, "mean_absolute_difference_in_changes_between_members_as_percent_of_their_mean_size": 213.6}}}, {"quantity": "the reaction energy, in eV", "methods_and_checks": ["Plane-wave PAW DFT on slabs in the DFT code, with no zero-point terms. A learned potential proposed the structures, r²SCAN+rVV10 converged them, and any other method is a single point on those. This sort of step missed our check against measurements. Against 4 measured apparent activation energies, of silanes with silica's OH and of water with Al–CH₃, with zero-point terms added, r²SCAN+rVV10 was off by 0.27 eV on average (31% of their mean size), and too low in 2. On the same structures the error was 0.26 eV (30%) in HSE06-D3(BJ), 0.28 eV (33%) in rev-vdW-DF2, 0.48 eV (56%) in RPBE. Of 5 differences over 0.3 eV between those cases, r²SCAN+rVV10 had the right sign in 3, and was off by 0.45 eV (55%) on average. One reference was measured in supercritical CO₂, and one is our slope through two measured rates. No barrier of a metal precursor, or on a nitride, was checked. As a rough test of energies, one molecule's ligand exchanges in r²SCAN+rVV10 released this share of a whole cycle's measured heat, which includes the film's condensation: 72% for Al₂O₃. RPBE has no dispersion term, so can put a state that dispersion binds, as it does a large adsorbed molecule, far too high. The methods' agreement is therefore also counted without it."], "members": [{"member": "hydroxylated bixbyite In₂O₃(111), with 3.4 bridging OH per nm²", "note": "Its own record lists a doubt. Its largest rise ends at a product far above its lowest.", "r²SCAN+rVV10": -2.08, "HSE06-D3(BJ)": -2.11, "rev-vdW-DF2": -1.63, "RPBE": -0.05}, {"member": "hydroxylated rutile SnO₂(110), with 4.7 terminal OH and 4.7 bridging OH per nm²", "r²SCAN+rVV10": -1.27, "HSE06-D3(BJ)": -1.34, "rev-vdW-DF2": -1.12, "RPBE": -0.01}, {"member": "hydroxylated wurtzite ZnO(0001), with 5.6 bridging OH per nm²", "note": "In RPBE another of its products lies lower.", "r²SCAN+rVV10": -2.4, "HSE06-D3(BJ)": -2.29, "rev-vdW-DF2": -1.91, "RPBE": 0.06}, {"member": "hydroxylated β-Ga₂O₃(010), with 5.8 terminal OH and 5.8 bridging OH per nm²", "note": "Its value was withheld."}, {"member": "α-cristobalite SiO₂(101) with 4.9 single silanols per nm²", "note": "In RPBE another of its products lies lower.", "r²SCAN+rVV10": -1.72, "HSE06-D3(BJ)": -1.75, "rev-vdW-DF2": -1.59, "RPBE": -0.6, "ωB97M-V": -1.63}], "agreement": {"margin": 0.03, "all methods but RPBE": {"on_each_member's_sign": {"agree": 4, "disagree": 0}, "on_each_pair's_order": {"agree": 6, "disagree": 0}}, "all methods": {"on_each_member's_sign": {"agree": 2, "disagree": 1, "too_close_to_tell": 1}, "on_each_pair's_order": {"agree": 2, "disagree": 4}}, "HSE06-D3(BJ) against r²SCAN+rVV10": {"on_each_member's_sign": {"agree": 4, "disagree": 0}, "on_each_pair's_order": {"agree": 6, "disagree": 0}, "mean_difference": -0.005, "mean_absolute_difference_as_percent_of_the_mean_size": 3.2, "mean_absolute_difference_in_changes_between_members_as_percent_of_their_mean_size": 14.4}, "rev-vdW-DF2 against r²SCAN+rVV10": {"on_each_member's_sign": {"agree": 4, "disagree": 0}, "on_each_pair's_order": {"agree": 6, "disagree": 0}, "mean_difference": 0.305, "mean_absolute_difference_as_percent_of_the_mean_size": 16.3, "mean_absolute_difference_in_changes_between_members_as_percent_of_their_mean_size": 36.8}, "RPBE against r²SCAN+rVV10": {"on_each_member's_sign": {"agree": 2, "disagree": 1, "too_close_to_tell": 1}, "on_each_pair's_order": {"agree": 2, "disagree": 4}, "mean_difference": 1.72, "mean_absolute_difference_as_percent_of_the_mean_size": 92.0, "mean_absolute_difference_in_changes_between_members_as_percent_of_their_mean_size": 127.7}}}]}